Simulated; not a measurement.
{"formula": "YCuS2", "space_group": "Pnma", "property": "point defect", "of": {"defect": "Zr on Y's site"}, "method": {"name": "r²SCAN supercell at one k-point, searched from several starting structures in PBEsol, corrected for its size, and set against HSE06's band edges", "program": "VASP 6.6.1, with our DFT code for the band edges and the permittivity, and pydefect 0.10.1 for the correction", "known_error": "Twenty donors' levels were 0.15 eV from measured ones on average, but the seven deeper than 0.1 eV were 0.4 off and the worst 1.4; formation energies were 0.5 eV off for Schottky and Frenkel pairs, nearly all in halides, and a like calculation of neutral oxygen vacancies was 0.8 eV off."}, "notes": ["Charges from +1 to −3 were calculated, in a supercell of 64 atoms whose images lie 10.1 Å apart. There, at one mean-value k-point, away from Γ, VASP relaxed 19 defect structures with PBEsol, and then, with r²SCAN, the best at each charge that the defect held. A relaxation stops, often at its first step in the second functional, once it is predicted to gain under 4 meV more in the first or 8 meV in the second, and that gain is counted. One that runs out of steps may have up to 50 meV left. The size correction (after Kumagai and Oba) uses a static permittivity of 13.3 to 16.0 by axis.", "Where Zr has a partly filled d or f shell, its levels are less sure, since r²SCAN misplaces such a shell.", "Each charge's spin was chosen in PBEsol, at a k-point that splits degenerate levels, so a higher one may be the true one. Only the nearest neighbours are listed, so longer bonds may be left out. HSE06 often makes so wide a gap too narrow, by a few tenths of an eV or, in the widest, by over 2 eV, so levels may lie further from one edge or both than is given, and one just inside the true gap may be missed. The edges' error also passes into the formation energies of charged states, and of those with a shallow or localised carrier.", "The remaining notes are on the crystal's structure and ground state.", "r²SCAN puts Cu's and Ag's filled d levels too high, so such a compound's gap is typically 0.6 to 1.1 eV too narrow, and can close."], "caution": "Some of these results are doubtful; see the notes after them.", "values": {"host_band_gap_eV": 2.67, "stable_charges": [1, 0, -1], "transition_levels": [{"charges": "+1/0", "above_valence_band_eV": 1.86, "below_conduction_band_eV": 0.81, "kind": "electron localised at the defect"}, {"charges": "0/-1", "above_valence_band_eV": null, "below_conduction_band_eV": null}], "formation_energy_with_fermi_level_at_valence_band_top_eV": {"+1": -0.8, "0": 1.07, "-1": 3.73, "-2": 6.54, "-3": 9.65}, "formation_energy_with_fermi_level_in_mid_gap_eV": 0.54, "growth_for_these_energies": {"favours_the_defect": "most", "chemical_potentials_from_elements_at_0_K_eV": {"Zr": -3.85, "Y": -4.84}, "in_equilibrium_with": ["elemental Cu", "solid Y₂S₃ (structure by analogy)", "solid Cu₄Zr₇S₁₆ (structure by analogy)"]}, "unpaired_electrons": {"+1": 0, "0": 1, "-1": 2}, "capture_of_a_carrier": {"charge_before": 0, "captures": "hole", "zero_phonon_line_eV": 1.86, "relaxation_energy_eV": 0.26, "mean_phonon_energy_meV": 33, "huang_rhys_factor": 7.8, "classical_barrier_to_nonradiative_capture_eV": 2.46, "emission_peak_if_radiative_eV": 1.6, "emission_width_at_300_K_eV": 0.29}}, "structure": {"cell": {"a": 13.454, "b": 3.946, "c": 6.245}, "sites": [["Y", "4c", 0.1345, 0.25, 0.0023], ["Cu", "4c", 0.4565, 0.25, 0.1218], ["S", "4c", 0.2979, 0.25, 0.2562], ["S", "4c", 0.4612, 0.25, 0.7461]], "relaxed_in": "r²SCAN", "starting_structure": "a measured one from the Crystallography Open Database"}, "ground_state": {"method": "r²SCAN", "program": "our DFT code", "energy_above_hull_meV_per_atom": 0, "magnetic_order": "none"}, "notes_on_the_results": {"notes": ["Aligned by the mean electrostatic potential, HSE06's valence-band top lies 0.65 eV below r²SCAN's, and its conduction-band bottom 0.10 eV above r²SCAN's, whose gap is 1.92 eV with the supercell's settings. Unless it is said below, a deep level stays put while those edges move, so its depth changes by that edge's shift.", "At the level (+1/0) the electron is localised on a single Zr (one with 6 S neighbours). Its energy is taken from the orbital that it fills, in the distorted cell with that orbital empty, since r²SCAN would spread it out, and moves with the conduction-band bottom from r²SCAN to HSE06. The level (0/−1) isn't settled, since if the localised electron comes out too deep, it comes out too near the conduction band. The crossing (+1/−1) doesn't depend on that, and lies 2.26 eV above the valence-band top.", "At a charge of +1, it has 6 S at 2.51 to 2.71 Å, where Y had 6 S at 2.66 to 2.81 Å. At a charge of −1, with two unpaired electrons and 64% of the atoms' spin on one Zr, it has 6 S at 2.60 to 2.80 Å and 2 Cu at 3.14 Å, where Y had 6 S at 2.66 to 2.81 Å and 1 Cu at 3.32 Å. At a charge of 0 the defect has the localised electron. 63% of its orbital is on one Zr. The Zr's 6 bonds to S, of 2.51 to 2.71 Å, lengthen by between 0.00 and 0.06 Å.", "At a charge of 0 the defect can capture a hole from the valence-band top, which frees 1.86 eV. The atoms then move, by 1.6 amu^½ Å in mass-weighted distance, and give 0.26 eV to phonons, so the emission peaks at 1.60 eV. Of that relaxation, 0.11 eV is the correction for the cell's size, mostly for the ions' polarisation beyond it. The motion and its forces are only those within the cell. By the forces that set off that motion, the phonons' mean energy is 33 meV, and so the Huang–Rhys factor is 7.8. That makes the band 0.22 eV wide at half its height in the cold, and 0.29 eV at 300 K. The two states' parabolas cross 2.5 eV up, which is the classical barrier to capture without light. Any error in HSE06's gap passes into these energies. Stiff modes rule the phonons' mean energy, so the Huang–Rhys factor is a lower bound. In our tests in GaN, this method's emission peaks were 0.15 to 0.9 eV too low.", "These numbers aren't settled, and are only for information. Counted from the valence-band top, the runs put the level (0/−1) at 2.66 eV.", "With the Fermi level less than 0.80 eV above the valence-band top its energy is below zero, so it would form until it had pushed the Fermi level back.", "Another form of this crystal is 1 meV per atom lower, so this one may be unstable to a distortion that this supercell can't hold."]}, "run_times": {"this_property": ["Our DFT code, r²SCAN single point (16 atoms, 30 k-points): 10 s on 4 vCPUs (AMD EPYC).", "Our DFT code, HSE06 single point with band energies (16 atoms, 30 k-points, bands at 4 k-points): 1.8 min on 16 vCPUs (AMD EPYC).", "Our DFT code, r²SCAN single point with band energies (16 atoms, 64 k-points, bands at 4 k-points): 16 s on 4 vCPUs (AMD EPYC).", "Our DFT code, r²SCAN DFPT Γ-point phonons, permittivity and Born charges with their ground state (16 atoms, 48 k-points, further k-points of its own for the field's response): 88 s on 16 vCPUs (AMD EPYC).", "pydefect, finite-size charge corrections, 27 runs: 2 to 4 s each on 4 vCPUs, summing to 72 s.", "Its runs, timed or not, include those on the perfect crystal, and any on an element, but not those behind its hull of competing phases."]}}